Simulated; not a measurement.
{"formula": "SrRuO3", "space_group": "Pm-3m", "property": "magnetocrystalline anisotropy and orbital moments", "method": {"name": "r²SCAN with spin–orbit coupling, by second variation with a local stand-in for r²SCAN's exchange–correlation kernel in the spins' response", "program": "dft", "known_error": "On 20 ferromagnetic metals in our tests, given their measured structures and orders, it had the measured easy direction for 15 and the anisotropy constant within a factor of two for 10, but another order can reverse its sign."}, "notes": ["These values belong to the calculated collinear order, which may well not be the real one, and another order would have others.", "The finest k-mesh has 686 points, with 47 empty bands and a smearing of 0.1 eV.", "By its cubic symmetry the crystal has no anisotropy of second order.", "The remaining notes are on the crystal's structure and ground state.", "A real form can lie above another if it is made at high pressure or temperature. DFT can also misrank two forms, as r²SCAN puts rutile above anatase, and hcp Co above bcc.", "Without a U, r²SCAN can turn an insulating oxide or halide with moments into a metal.", "r²SCAN can give a metal moments that are too large, or that the real one lacks, and can choose the wrong order."], "caution": "The crystal's structure or ground state is in some doubt; see the notes after the results.", "structure": {"cell": {"a": 3.938}, "sites": [["Sr", "1a", 0, 0, 0], ["Ru", "1b", 0.5, 0.5, 0.5], ["O", "3c", 0, 0.5, 0.5]], "relaxed_in": "r²SCAN", "starting_structure": "a calculated one from the Materials Project"}, "values": {"anisotropy_constant_MJ_per_m3": null}, "ground_state": {"method": "r²SCAN", "program": "dft", "energy_above_hull_meV_per_atom": 26, "magnetic_order": "ferromagnetic"}, "notes_on_the_results": {"notes": ["None of the figures below is given as a value, since it is an oxide or a halide that comes out as a metal, which is often false and then spoils the anisotropy.", "Spin–orbit coupling is added to the collinear state by second variation. In r²SCAN the spin moments within atomic spheres are Ru 1.14, O 0.18 μB. The net spin moment gives μ₀M = 0.39 T.", "Orbital moments within atomic spheres, in second variation, with the spins along a, and positive where parallel to the atom's spin: Ru 0.019; O 0.005 μB.", "The remaining notes are on the crystal's structure and ground state.", "The crystal lies 26 meV per atom above another structure of this formula, one from the Materials Project in space group Pnma.", "The ground state leaves out spin–orbit coupling, which is strong on Ru, and can change or remove the moments, and with them the order and any gap."]}, "run_times": {"this_property": ["r²SCAN single point with force-theorem magnetic anisotropy (5 atoms, 686 k-points, spin-polarised): 18 s on 4 vCPUs (Intel Xeon)."]}}